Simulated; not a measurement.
{"formula": "Si5O(PO4)6", "space_group": "R-3", "property": "relaxed structure and formation energy", "method": {"name": "r²SCAN", "program": "dft", "known_error": "On oxides and halides in our tests, it missed measured formation enthalpies by 0.07 eV per atom and volumes by 1% on average. Its competing phases and elements may have used any of our builds. Put on one zero, their energies agreed within 0.13 meV per atom in nine of ten, but about one magnetic run in fifty ended in another state."}, "notes": ["A learned potential took the relaxation's first steps, and DFT finished it. No distortion of lower symmetry was looked for, except any that an order of spins or orbitals brings, so the crystal may be unstable against one.", "The hull is built from a list of measured and predicted phases of these elements, in the same method. Most of those were relaxed by a learned potential and then loosely by DFT, which in a few left the potential's cell as it was.", "A label such as Si1 counts that element's sites, in the structure's order.", "Our list of phases has no other structure of this formula, so none was compared.", "The gap in r²SCAN is typically 20 to 30% too narrow, by our tests."], "structure": {"cell": {"a": 7.868, "c": 24.196}, "sites": [["Si", "3a", 0, 0, 0], ["Si", "6c", 0, 0, 0.1799], ["Si", "6c", 0, 0, 0.4342], ["P", "18f", 0.0191, 0.2856, 0.9075], ["O", "3b", 0, 0, 0.5], ["O", "18f", 0.0206, 0.8188, 0.4101], ["O", "18f", 0.0647, 0.2092, 0.9593], ["O", "18f", 0.0804, 0.8742, 0.7783], ["O", "18f", 0.0828, 0.87, 0.1374]], "relaxed_in": "r²SCAN", "before_relaxation": {"source": "a calculated one from the Materials Project", "space_group": "R-3", "cell": {"a": 7.865, "c": 24.126}, "sites": [["Si", "3a", 0, 0, 0], ["Si", "6c", 0, 0, 0.1801], ["Si", "6c", 0, 0, 0.4339], ["P", "18f", 0.0191, 0.2856, 0.9077], ["O", "3b", 0, 0, 0.5], ["O", "18f", 0.0183, 0.8175, 0.4098], ["O", "18f", 0.0656, 0.2092, 0.9592], ["O", "18f", 0.0784, 0.8728, 0.7781], ["O", "18f", 0.0818, 0.8693, 0.1375]]}}, "values": {"formation_energy_eV_per_atom": -2.603, "energy_above_hull_meV_per_atom": 0, "cohesive_energy_eV_per_atom": 5.79, "band_gap_eV": 6.69, "gap_is_direct": true, "least_direct_gap_eV": 6.69, "density_g_per_cm3": 2.79, "volume_Å3_per_atom": 12.01, "magnetic_order": "none", "dimensions_of_bonding": 3, "is_polar": false, "nearest_neighbours_Å": {"P–O": 1.51, "Si–O": 1.59}, "neighbours": {"Si1 and Si2": "6 O at 1.74 to 1.79 Å [SiO₆ octahedron]", "Si3": "4 O (1 at 1.59 and 3 at 1.62 Å) [SiO₄ tetrahedron]", "P": "4 O (2 at 1.51, 1 at 1.53 and 1 at 1.57 Å)", "O1": "2 Si at 1.59 Å (180° apart)", "O2, O3, O4 and O5": "1 P at 1.51 to 1.57 Å and 1 Si at 1.62 to 1.79 Å (P–O–Si 132 to 151°)"}, "shortest_distances_of_other_pairs_Å": {"Si–Si": 3.19}, "lowest_mixture_of_other_formulas": [{"formula": "SiP2O7", "space_group": "P2_1/c", "share_of_atoms": 0.833, "formation_energy_eV_per_atom": -2.508, "structure_is_from": "the Materials Project"}, {"formula": "SiO2", "space_group": "P3_221", "share_of_atoms": 0.167, "formation_energy_eV_per_atom": -3.021, "structure_is_from": "the Materials Project"}], "energy_above_that_mixture_meV_per_atom": -10}, "notes_on_the_results": {"notes": ["Through their 6 O, Si1 and Si2 each share corners with 6 P. Through its 4 O, Si3 shares corners with 1 Si (Si–O–Si 180°) and 3 P. Through its 4 O, P shares corners with 4 Si.", "The formation energy is relative to diamond Si, black P (measured enthalpies usually start from red P or else from white P, which lies higher) and O₂ molecules.", "The relaxed crystal is itself among the listed phases, one from the Materials Project, and the Materials Project or the COD lists a sample in its space group.", "No moments survive from a start with parallel spins.", "The band gap is direct, at Γ."]}, "run_times": {"relaxation_and_ground_state": ["The learned potential PET-MAD, first guess at the structure, which DFT may not use (36 atoms): 14 s on 4 vCPUs (AMD EPYC).", "r²SCAN single point, 2 runs (36 atoms): 5 s (25 k-points, spin-polarised) and 8 s (100 k-points) on 16 vCPUs (AMD EPYC).", "r²SCAN relaxation (36 atoms, 25 k-points, 5 steps): 8 s on 16 vCPUs (AMD EPYC).", "r²SCAN single point with band energies, 2 runs (36 atoms, 25 k-points): 7 s (bands at 15 k-points) and 20 s (bands at 52 k-points) on 16 vCPUs (AMD EPYC).", "Together these used 14 vCPU-minutes."]}}